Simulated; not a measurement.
{"formula": "Rb2HfBr5F", "space_group": "I4mm", "property": "effective masses", "method": {"name": "r²SCAN+rVV10 without spin–orbit coupling or phonons, as the bare bands' conductivity masses, averaged over each edge's carriers at 300 K", "program": "The DFT code and BoltzTraP2 26.3.1", "known_error": "In our tests against HSE06 with spin–orbit coupling, r²SCAN's mean masses were 8% off for the electrons of 12 semiconductors and 13% off for the holes of nine, which were mostly too light."}, "notes": ["A carrier's mass is the harmonic mean over directions.", "The distance to the next band is the least at one k-point, among the states within 0.1 eV of the edge.", "Spin–orbit coupling splits a degenerate valence top, and can make the holes' density-of-states mass lighter.", "Values are capped at 50 mₑ. A heavier mass is only rough, and the interpolation's noise can make it far too light.", "The remaining notes are on the crystal's structure and ground state.", "The gap of a halide in r²SCAN+rVV10 is typically 25 to 35% too narrow, by our tests.", "With spin–orbit coupling a gap in r²SCAN+rVV10 is usually too narrow, so it needn't be nearer the real one than the gap without."], "values": {"electron_mass_mₑ": 1.5, "electron_masses_by_direction_mₑ": {"in the ab plane": 1.0, "along c": "over 50"}, "electron_density_of_states_mass_mₑ": 3.9, "effective_density_of_conduction_states_at_300_K_per_cm3": 1.9e+20, "conduction_bottom_at": "Γ", "distance_to_the_next_conduction_band_eV": 0.54, "hole_mass_mₑ": 1.3, "hole_masses_by_direction_mₑ": {"in the ab plane": 1.7, "along c": 0.9}, "hole_density_of_states_mass_mₑ": 3.2, "effective_density_of_valence_states_at_300_K_per_cm3": 1.5e+20, "valence_top_at": "Γ", "distance_to_the_next_valence_band_eV": 0.0}, "structure": {"cell": {"a": 7.512, "c": 10.13}, "sites": [["Rb", "4b", 0, 0.5, 0], ["Hf", "2a", 0, 0, 0.2461], ["Br", "2a", 0, 0, 0.5048], ["Br", "8c", 0.2465, 0.2465, 0.2499], ["F", "2a", 0, 0, 0.0554]], "relaxed_in": "r²SCAN+rVV10", "starting_structure": "a calculated one from the Alexandria database"}, "ground_state": {"method": "r²SCAN+rVV10", "program": "dft", "energy_above_hull_meV_per_atom": 38, "magnetic_order": "none"}, "notes_on_the_results": {"notes": ["Electrons, whose edge lies at Γ: 1.03 mₑ in the ab plane and 2200 along c, with a harmonic mean of 1.55. Their density-of-states mass, with all bands and valleys, is 3.89 mₑ. At the edge's own wavevector, the next band lies 0.61 eV higher. Among the states within 0.1 eV of the edge, that vertical distance falls to about 0.54 eV.", "Two bands meet at the valence top, to within 5 meV."]}, "run_times": {"this_property": ["r²SCAN+rVV10 single point with band energies, 3 runs (9 atoms, 3×3×3 k-mesh): from 11 s (bands at 11 k-points) to 18 s (bands at 27 k-points) on 4 vCPUs (Intel Xeon), summing to 40 s.", "r²SCAN+rVV10 single point with band energies, 4 runs (9 atoms, 3×3×3 k-mesh): from 17 s (bands at 249 k-points) to 31 s (bands at 320 k-points) on 16 vCPUs (Intel Xeon), summing to 91 s.", "BoltzTraP2, band interpolation and Boltzmann transport (9 atoms, 4 bands, 410 irreducible k-points): 10 s on 4 vCPUs (AMD EPYC).", "Together these used 28 vCPU-minutes."]}}